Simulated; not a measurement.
{"formula": "Sc3MgZn8", "space_group": "P3m1", "property": "relaxed structure and formation energy", "method": {"name": "r²SCAN", "program": "dft", "known_error": "On alloys and other crystals with few anions or none in our tests, it missed measured formation enthalpies by 0.05 eV per atom and volumes by 1.5% on average. Its competing phases and elements may have used any of our builds. Put on one zero, their energies agreed within 0.13 meV per atom in nine of ten, but about one magnetic run in fifty ended in another state."}, "notes": ["A learned potential took the relaxation's first steps, and DFT finished it. No distortion of lower symmetry was looked for, except any that an order of spins or orbitals brings, so the crystal may be unstable against one.", "The hull is built from a list of measured and predicted phases of these elements, in the same method. Most of those were relaxed by a learned potential and then loosely by DFT, which in a few left the potential's cell as it was.", "In our tests the cohesive energies of 22 transition metals missed by 0.4 eV per atom on average, and a compound carries its elements' errors in proportion.", "The states at the Fermi level are averaged over about 0.1 eV.", "A label such as Sc1 counts that element's sites, in the structure's order.", "The formation energy is relative to hcp Sc (ferromagnetic in r²SCAN, unlike the real metal; the moments lower that metal by about 40 meV per Sc atom), hcp Mg and hcp Zn.", "Our list of phases has no other structure of this formula, so none was compared."], "values": {"formation_energy_eV_per_atom": -0.347, "energy_above_hull_meV_per_atom": 4, "cohesive_energy_eV_per_atom": 2.48, "band_gap_eV": 0.0, "states_at_fermi_level_per_eV_per_atom": 0.51, "unenhanced_sommerfeld_coefficient_mJ_per_K2_per_mol_of_atoms": 1.19, "density_g_per_cm3": 5.76, "volume_Å3_per_atom": 16.39, "magnetic_order": "none", "dimensions_of_bonding": 3, "is_polar": true, "nearest_neighbours_Å": {"Zn–Zn": 2.53, "Sc–Zn": 2.98, "Mg–Zn": 3.04}, "neighbours": {"Sc1": "12 Zn (3 at 3.01, 3 at 3.04 and 6 at 3.05 Å), 1 Sc at 3.18 Å and 3 Mg at 3.18 Å", "Sc2": "12 Zn (3 at 3.00, 6 at 3.04 and 3 at 3.05 Å) and 4 Sc (3 at 3.16 and 1 at 3.18 Å)", "Sc3": "12 Zn (3 at 2.98, 3 at 3.03 and 6 at 3.05 Å), 3 Sc at 3.16 Å and 1 Mg at 3.18 Å", "Mg": "12 Zn (9 at 3.04 and 3 at 3.05 Å) and 4 Sc at 3.18 Å", "Zn1": "6 Zn (3 at 2.56 and 3 at 2.64 Å) and 6 Sc (3 at 3.03 and 3 at 3.05 Å) [icosahedron]", "Zn2": "6 Zn (3 at 2.60 and 3 at 2.63 Å), 3 Sc at 3.04 Å and 3 Mg at 3.05 Å [icosahedron]", "Zn3": "6 Zn at 2.54 to 2.65 Å, 5 Sc (1 at 2.98, 2 at 3.04 and 2 at 3.05 Å) and 1 Mg at 3.04 Å [icosahedron]", "Zn4": "6 Zn at 2.53 to 2.66 Å, 4 Sc (1 at 3.00, 1 at 3.01 and 2 at 3.05 Å) and 2 Mg at 3.04 Å [icosahedron]"}, "lowest_mixture_of_other_formulas": [{"formula": "ScZn2", "space_group": "P6/mmm", "share_of_atoms": 0.5, "formation_energy_eV_per_atom": -0.407, "structure_is_by_analogy": true}, {"formula": "ScMgZn4", "space_group": "P6/mmm", "share_of_atoms": 0.5, "formation_energy_eV_per_atom": -0.295, "structure_is_by_analogy": true}], "energy_above_that_mixture_meV_per_atom": 4}, "structure": {"cell": {"a": 5.191, "c": 8.429}, "sites": [["Sc", "1a", 0, 0, 0], ["Sc", "1a", 0, 0, 0.377], ["Sc", "1b", "1/3", "2/3", 0.4971], ["Mg", "1b", "1/3", "2/3", 0.8739], ["Zn", "1c", "2/3", "1/3", 0.444], ["Zn", "1c", "2/3", "1/3", 0.9404], ["Zn", "3d", 0.4966, 0.5034, 0.1892], ["Zn", "3d", 0.8374, 0.1626, 0.6873]], "relaxed_in": "r²SCAN", "before_relaxation": {"source": "a guess, made by putting other elements into another crystal's structure, and relaxing or resizing it with learned potentials", "space_group": "P3m1", "cell": {"a": 5.19, "c": 8.398}, "sites": [["Sc", "1a", 0, 0, 0], ["Sc", "1a", 0, 0, 0.3757], ["Sc", "1b", "1/3", "2/3", 0.4976], ["Mg", "1b", "1/3", "2/3", 0.875], ["Zn", "1c", "2/3", "1/3", 0.4426], ["Zn", "1c", "2/3", "1/3", 0.9417], ["Zn", "3d", 0.4969, 0.5031, 0.191], ["Zn", "3d", 0.837, 0.163, 0.687]]}}, "notes_on_the_results": {"notes": ["The relaxed crystal is itself among the listed phases, one built by analogy with a form of Sc₃MgCu₈.", "No lower state came from starting with parallel or opposed spins."]}, "run_times": {"relaxation_and_ground_state": ["The learned potential PET-MAD, first guess at the structure, which DFT may not use (12 atoms): 17 s on 4 vCPUs (AMD EPYC).", "r²SCAN single point, 8 runs (12 atoms): from 12 s (75 k-points, spin-polarised) to 42 s (240 k-points, spin-polarised, light settings) on 4 vCPUs (AMD EPYC), summing to 3.5 min.", "r²SCAN single point, 4 runs (24 atoms, spin-polarised, light settings): from 25 s (144 k-points) to 49 s (120 k-points) on 16 vCPUs (AMD EPYC), summing to 2.5 min.", "r²SCAN relaxation (12 atoms, 243 k-points, 4 steps): 11 s on 16 vCPUs (AMD EPYC).", "r²SCAN single point with band energies (12 atoms, 288 k-points, bands at 173 k-points): 20 s on 16 vCPUs (AMD EPYC).", "Together these used 62 vCPU-minutes."]}}